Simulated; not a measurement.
{"formula": "MgMnSiO5", "space_group": "P-1", "property": "refractive index and optical absorption", "method": {"name": "r²SCAN+U by independent particles, moved to HSE06's gap, without excitons, local fields, phonons or spin–orbit coupling", "program": "dft", "known_error": "We have no test on magnets, and in our tests on 54 other crystals with direct gaps over 1.2 eV, it missed the refractive index measured below the gap by 3% on average."}, "notes": ["In a magnet one shift for all transitions is crude, and those within an ion's own shell, which colour many such crystals, are missing.", "The onsets share the error of HSE06's gap. In our tests on 44 magnetic insulators of 3d metals, HSE06 missed the measured gap, mostly an edge of absorption, by 0.7 eV on average, and was usually too wide.", "The remaining notes are on the crystal's structure and ground state.", "In our tests on oxides, the gap in r²SCAN with a U missed measured ones by 0.5 eV on average, and was about as often too wide as too narrow.", "r²SCAN+U can choose the wrong magnetic order, or give one to a crystal that really has none."], "values": {"refractive_index_at_long_wavelengths": 2.08, "electronic_permittivity": 4.31, "refractive_index_at_589_nm": 2.17, "refractive_index_at_589_nm_by_polarisation": {"at 28° from b": 2.09, "at 11° from a": 2.14, "at 11° from c": 2.26}, "birefringence_at_long_wavelengths": 0.142, "birefringence_at_589_nm": 0.167, "abbe_number": 15, "onset_of_direct_absorption_at_1_per_μm_eV": 3.33, "onset_above_band_gap_eV": 0.11, "onset_of_direct_absorption_at_10_per_μm_eV": 3.38, "direct_absorption_at_589_nm_per_μm": 0, "efficiency_of_an_ideal_solar_cell_0.5_μm_thick_by_direct_absorption_percent": 1.8}, "structure": {"cell": {"a": 5.048, "b": 5.312, "c": 6.763, "alpha": 105.61, "beta": 101.21, "gamma": 108.28}, "sites": [["Mg", "2i", 0.3508, 0.7117, 0.2702], ["Mn", "1a", 0, 0, 0], ["Mn", "1b", 0, 0, 0.5], ["Si", "2i", 0.3086, 0.6789, 0.757], ["O", "2i", 0.025, 0.6493, 0.8448], ["O", "2i", 0.1036, 0.9348, 0.2507], ["O", "2i", 0.2979, 0.3715, 0.6154], ["O", "2i", 0.3019, 0.8677, 0.5982], ["O", "2i", 0.4007, 0.2081, 0.0375]], "relaxed_in": "r²SCAN+U (U = 1.7 eV on Mn)", "starting_structure": "a calculated one from the Alexandria database"}, "ground_state": {"method": "r²SCAN+U", "program": "dft", "energy_above_hull_meV_per_atom": 62, "magnetic_order": "antiferromagnetic"}, "notes_on_the_results": {"notes": ["Every transition is moved up by 1.26 eV, which makes the least direct gap 3.33 eV, as in HSE06. The band gap in HSE06 is 3.22 eV, and without phonons nothing is absorbed between the two.", "The transition across r²SCAN+U's least direct gap is weak: its Kane energy 2|p|²/m is 0.04 eV, as a mean over polarisations. The first transition at that point whose mean Kane energy is 1 eV or more lies 1.62 eV higher. But absorption is strong just above that gap, so the transition across the least direct gap doesn't describe the edge.", "The polarisations' onsets lie close together: their spread, from where one reaches 1 per μm to where all do, is 0.03 eV.", "Up to 10 eV, the mean ε₂, smoothed by 0.1 eV, has peaks of 0.65 at 3.4 eV and 5.6 at 4.9 eV."]}, "run_times": {"this_property": ["HSE06 single point with band energies (32 atoms, 24 k-points, bands at 10 k-points, spin-polarised): 71 s on 16 vCPUs (AMD EPYC).", "r²SCAN+U single point with independent-particle optics (32 atoms, 120 k-points, 30-point k-mesh for the optics, 216 bands, k·p interpolation between the k-points, spin-polarised): 76 s on 16 vCPUs (AMD EPYC).", "r²SCAN+U single point with independent-particle optics (32 atoms, 120 k-points, 1 k-point for the optics, 62 empty bands, spin-polarised): 95 s on 16 vCPUs (AMD EPYC).", "Together these used 65 vCPU-minutes."]}}